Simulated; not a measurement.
{"formula": "RbKHg2Cl6", "space_group": "C2/c", "property": "electric field gradients and quadrupole couplings", "method": {"name": "r²SCAN+rVV10", "program": "dft", "known_error": "These runs use's own PAW data, which differ from the ground state's."}, "notes": ["The gradients are for atoms at rest. Vzz is the tensor's principal value of largest size. A coupling is the size of eQVzz/h, for the isotope's tabulated quadrupole moment Q (Stone, IAEA, INDC(NDS)-0833, 2021). A site's number counts its element's sites in the structure's order.", "Spin–orbit coupling is left out, which can move the gradients at and beside Hg. In our tests it moved some heavy elements' by next to nothing, and Bi's in Bi₂Se₃ by over half.", "We haven't compared a gradient at Hg with measurement, so the known error doesn't cover it.", "The remaining notes are on the crystal's structure and ground state.", "The gap of a halide in r²SCAN+rVV10 is typically 25 to 35% too narrow, by our tests."], "caution": "The crystal's structure or ground state is in some doubt; see the notes after the results.", "structure": {"cell": {"a": 14.568, "b": 11.588, "c": 7.348, "beta": 103.89}, "sites": [["Rb", "4e", 0, 0.1778, 0.25], ["K", "4e", 0, 0.5565, 0.25], ["Hg", "8f", 0.2416, 0.3997, 0.1869], ["Cl", "8f", 0.1226, 0.0277, 0.608], ["Cl", "8f", 0.1306, 0.2755, -0.0064], ["Cl", "8f", 0.1453, 0.4001, 0.4999]], "relaxed_in": "r²SCAN+rVV10", "starting_structure": "a calculated one from the Alexandria database"}, "values": {"sites": {"Rb": {"Vzz_1e21_V_per_m2": -2.34, "asymmetry": 0.19, "isotope": "87Rb", "quadrupole_coupling_size_MHz": 7.54, "highest_NQR_line_MHz": 3.8}, "K": {"Vzz_1e21_V_per_m2": -1.85, "asymmetry": 0.46, "isotope": "39K", "quadrupole_coupling_size_MHz": 2.69, "highest_NQR_line_MHz": 1.39}, "Hg": {"Vzz_1e21_V_per_m2": -46.6, "asymmetry": 0.14, "Vzz_axis": "towards a neighbouring Cl", "isotope": "201Hg", "quadrupole_coupling_size_MHz": 436, "highest_NQR_line_MHz": 219}, "Cl1": {"Vzz_1e21_V_per_m2": 22.1, "asymmetry": 0.03, "isotope": "35Cl", "quadrupole_coupling_size_MHz": 43.6, "highest_NQR_line_MHz": 21.8}, "Cl2": {"Vzz_1e21_V_per_m2": 19.9, "asymmetry": 0.11, "isotope": "35Cl", "quadrupole_coupling_size_MHz": 39.3, "highest_NQR_line_MHz": 19.7}, "Cl3": {"Vzz_1e21_V_per_m2": -4.99, "asymmetry": 0.73, "isotope": "35Cl", "quadrupole_coupling_size_MHz": 9.86, "highest_NQR_line_MHz": 5.34}}}, "ground_state": {"method": "r²SCAN+rVV10", "program": "dft", "energy_above_hull_meV_per_atom": 59, "magnetic_order": "none"}, "notes_on_the_results": {"notes": ["Among the atoms of Hg, Vzz lies along 2 different directions.", "The remaining notes are on the crystal's structure and ground state.", "The crystal's relaxation moved far from the starting structure."]}, "run_times": {"this_property": ["r²SCAN+rVV10 single point with electric field gradients (20 atoms, 64 k-points): 54 s on 4 vCPUs (Intel Xeon)."]}}